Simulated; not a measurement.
{"material": "Zn0.67Mg0.33O with Ce on 4.17% of the cation sites and compensating vacancies on 4.17% of the cation sites, stress-free", "series": ["Zn0.67Mg0.33O with 2 X on cation sites and 2 cation vacancies, in a cell of 48 formula units, stress-free: the element X changes", "Zn0.67Mg0.33O with n Ce on cation sites and n cation vacancies, in a cell of 48 formula units, stress-free: the number n changes"], "method": "Plane-wave PAW DFT in our DFT code, with static nuclei, in a neutral periodic cell of 48 formula units, Zn28Mg16Ce2O48. Structures were searched with the learned potential PET-MAD, which also proposed the steps, and relaxed on r²SCAN+rVV10's forces at the k-point (¼, ¼, ¼). Values in r²SCAN, PBEsol and LDA are each relaxed again in that functional, on its own lattice, and HSE06's are single points on the r²SCAN+rVV10 structures. Energies, gaps and charges are taken on four k-points that include Γ, after a search for lower electronic states, which also tries spin in the main method, and in the others if the gap is narrow. A gap is between the last filled and the first empty level there, a defect's included. The smooth cutoff is centred at 570 eV, or 510 eV in HSE06. The cell's size and c/a are free, and it keeps its hexagonal or cubic shape. The cations are in one fixed quasi-random arrangement. Coordinations are Hoppe's effective ones, with their weighted bond lengths. PET-MAD tried each compensating vacancy or guest anion on each site in turn, separately in each stress-free phase. The layered structure is the wurtzite's own cell, relaxed with each column's mean buckling held at zero, so it needn't be a minimum. Rock salt and zinc blende have a quasi-random arrangement of their own. Two cells' levels are lined up by the mean electrostatic potential at their O atoms. There is no vibrational, surface or interface energy.", "known_errors": ["The checks against measurements give mean differences, for r²SCAN+rVV10 unless another method is named. Our marks were set beforehand. A value's is in brackets, and changes between compositions or stresses have to be within 50% of their size, with 80% going the right way.", "The lattice constant a, against AlScN and GaScN films: 0.8% off on 13 values (mark 1%); the changes are 31% off; 9 of 9 go the right way. This met our marks.", "The ratio c/a, against AlScN, AlBN, GaScN and ZnMgO films: 0.9% off on 20 values (mark 1.5%); the changes are 33% off; 12 of 12 go the right way. This met our marks.", "The HSE06 gap, against AlScN, AlBN, AlYN and ZnMgO films: 12% off on 13 values (mark 10%); the changes are 39% off; 7 of 8 go the right way. This missed our marks.", "The dopant's share past which rock salt is lower than wurtzite, against where it first appears in films: 33% off on 4 values (mark 25%). This missed our marks. It's 49% against 35 to 40% in AlScN, 37% against 58% in ZnMgO, and 19% against 30% in AlCrN.", "Other dopants weren't checked, nor the effects of vacancies or strain.", "VASP's r²SCAN+rVV10 differs by 1% on 7 energies (of 339 meV per formula unit on average).", "In undoped crystals, on 33 energies (of 350 meV per formula unit on average), the differences from the RPA are 3% for r²SCAN+rVV10, 5% for r²SCAN, 9% for PBEsol, 6% for LDA and 4% for HSE06.", "A doped cell's stress-free phases are searched twice, the second time harder. So a lower form may remain.", "Another quasi-random arrangement of the dopants changed 36 energies between phases by 5% on average, and 27 meV per formula unit at most."], "energy_over_the_wurtzite_phase_meV_per_formula_unit": {"layered hexagonal (held flat)": {"r²SCAN+rVV10": 27.2, "r²SCAN": 35.6, "PBEsol": 35.3, "LDA": 32.1, "HSE06": 43.7, "methods_agree_on_the_sign": "yes"}, "rock salt": {"r²SCAN+rVV10": -19.6, "r²SCAN": 25.3, "PBEsol": 25.7, "LDA": 2.4, "HSE06": 72.0, "methods_agree_on_the_sign": "no"}, "zinc blende": {"r²SCAN+rVV10": 26.4, "r²SCAN": 26.9, "PBEsol": 24.5, "LDA": 22.7, "HSE06": 31.9, "methods_agree_on_the_sign": "yes"}}, "lowest_of_these": {"r²SCAN+rVV10": "rock salt", "r²SCAN": "wurtzite", "PBEsol": "wurtzite", "LDA": "wurtzite", "HSE06": "wurtzite"}, "changes": {"from": "ZnO with Mg on 33.3% of the cation sites, stress-free", "the layered hexagonal (held flat) phase's energy over the wurtzite phase's, in meV per formula unit": {"r²SCAN+rVV10": -15.0, "r²SCAN": -18.1, "PBEsol": -20.0, "LDA": -17.8, "HSE06": -23.7, "methods_agree_on_the_sign": "yes"}, "the rock salt phase's energy over the wurtzite phase's, in meV per formula unit": {"r²SCAN+rVV10": -35.1, "r²SCAN": -39.7, "PBEsol": -47.2, "LDA": -48.4, "HSE06": -44.6, "methods_agree_on_the_sign": "yes"}, "the zinc blende phase's energy over the wurtzite phase's, in meV per formula unit": {"r²SCAN+rVV10": -2.0, "r²SCAN": -1.9, "PBEsol": -0.1, "LDA": -1.1, "HSE06": -1.7, "methods_agree_on_the_sign": "too close to tell"}, "the wurtzite phase's gap, in eV": {"r²SCAN+rVV10": -0.39, "r²SCAN": -0.47, "PBEsol": -0.05, "LDA": -0.16, "HSE06": -0.08, "methods_agree_on_the_sign": "yes"}, "the wurtzite phase's last filled and first empty levels, in eV": {"HSE06": [0.1, 0.01]}}, "phases": {"wurtzite": {"search": "PET-MAD relaxed 195 starts, of which 191 kept this phase, and r²SCAN+rVV10 refined 10.", "r²SCAN+rVV10": {"a_A": 3.289, "c_A": 5.055, "c_over_a": 1.537, "mean_u": 0.4046, "least_and_most_buckling_of_a_column_A": [0.01, 0.57], "volume_per_cation_site_A3": 23.67, "by_element": {"Zn": {"coordination": 4.0, "bond_A": 1.97, "bader_charge_e": 1.28}, "Mg": {"coordination": 4.0, "bond_A": 1.972, "bader_charge_e": 1.74}, "Ce": {"coordination": 4.4, "bond_A": 2.173, "bader_charge_e": 2.31}, "O": {"coordination": 3.8, "bond_A": 1.977, "bader_charge_e": -1.42}}}, "r²SCAN": {"a_A": 3.296, "c_A": 5.085}, "PBEsol": {"a_A": 3.296, "c_A": 5.08}, "LDA": {"a_A": 3.254, "c_A": 5.017}, "gap_eV": {"r²SCAN+rVV10": 1.64, "r²SCAN": 1.6, "PBEsol": 1.43, "LDA": 1.43, "HSE06": 3.26}, "lowest_sites_found": [{"what": "cation vacancy", "bonded_sites": ["O", "O", "O", "O"], "nearest_dopant_A": 3.2, "nearest_vacancy_A": 3.2}, {"what": "cation vacancy", "bonded_sites": ["O", "O", "O", "O"], "nearest_dopant_A": 3.3, "nearest_vacancy_A": 3.2}]}, "layered hexagonal (held flat)": {"r²SCAN+rVV10": {"a_A": 3.46, "c_A": 4.389, "c_over_a": 1.268, "mean_u": 0.5, "least_and_most_buckling_of_a_column_A": [0.0, 0.0], "volume_per_cation_site_A3": 22.75, "by_element": {"Zn": {"coordination": 4.5, "bond_A": 2.03, "bader_charge_e": 1.3}, "Mg": {"coordination": 4.6, "bond_A": 2.024, "bader_charge_e": 1.74}, "Ce": {"coordination": 4.7, "bond_A": 2.162, "bader_charge_e": 2.29}, "O": {"coordination": 4.4, "bond_A": 2.033, "bader_charge_e": -1.43}}}, "r²SCAN": {"a_A": 3.469, "c_A": 4.407}, "PBEsol": {"a_A": 3.467, "c_A": 4.414}, "LDA": {"a_A": 3.427, "c_A": 4.351}, "gap_eV": {"r²SCAN+rVV10": 1.5, "r²SCAN": 1.52, "PBEsol": 1.34, "LDA": 1.29, "HSE06": 3.14}, "last_filled_and_first_empty_levels'_shifts_from_the_wurtzite_phase_eV": {"HSE06": [0.2, 0.08]}}, "rock salt": {"search": "PET-MAD relaxed 171 starts, of which 171 kept this phase, and r²SCAN+rVV10 refined 18.", "r²SCAN+rVV10": {"a_A": 4.276, "volume_per_cation_site_A3": 19.55, "by_element": {"Zn": {"coordination": 5.7, "bond_A": 2.115, "bader_charge_e": 1.32}, "Mg": {"coordination": 5.9, "bond_A": 2.106, "bader_charge_e": 1.75}, "Ce": {"coordination": 5.8, "bond_A": 2.227, "bader_charge_e": 2.29}, "O": {"coordination": 5.6, "bond_A": 2.118, "bader_charge_e": -1.45}}}, "r²SCAN": {"a_A": 4.289}, "PBEsol": {"a_A": 4.288}, "LDA": {"a_A": 4.236}, "gap_eV": {"r²SCAN+rVV10": 1.52, "r²SCAN": 1.52, "PBEsol": 1.35, "LDA": 1.33, "HSE06": 3.28}, "last_filled_and_first_empty_levels'_shifts_from_the_wurtzite_phase_eV": {"HSE06": [0.32, 0.35]}, "lowest_sites_found": [{"what": "cation vacancy", "bonded_sites": ["O", "O", "O", "O", "O", "O"], "nearest_dopant_A": 3.0, "nearest_vacancy_A": 3.0}, {"what": "cation vacancy", "bonded_sites": ["O", "O", "O", "O", "O", "O"], "nearest_dopant_A": 3.0, "nearest_vacancy_A": 3.0}]}, "zinc blende": {"search": "PET-MAD relaxed 171 starts, of which 171 kept this phase, and r²SCAN+rVV10 refined 12.", "r²SCAN+rVV10": {"a_A": 4.558, "volume_per_cation_site_A3": 23.68, "by_element": {"Zn": {"coordination": 4.0, "bond_A": 1.969, "bader_charge_e": 1.26}, "Mg": {"coordination": 4.0, "bond_A": 1.958, "bader_charge_e": 1.73}, "Ce": {"coordination": 4.6, "bond_A": 2.198, "bader_charge_e": 2.34}, "O": {"coordination": 3.8, "bond_A": 1.971, "bader_charge_e": -1.41}}}, "r²SCAN": {"a_A": 4.572}, "PBEsol": {"a_A": 4.57}, "LDA": {"a_A": 4.514}, "gap_eV": {"r²SCAN+rVV10": 0.98, "r²SCAN": 0.95, "PBEsol": 0.83, "LDA": 0.81, "HSE06": 2.53}, "last_filled_and_first_empty_levels'_shifts_from_the_wurtzite_phase_eV": {"HSE06": [0.27, -0.46]}, "lowest_sites_found": [{"what": "cation vacancy", "bonded_sites": ["O", "O", "O", "O"], "nearest_dopant_A": 3.2, "nearest_vacancy_A": 3.2}, {"what": "cation vacancy", "bonded_sites": ["O", "O", "O", "O"], "nearest_dopant_A": 3.2, "nearest_vacancy_A": 3.2}]}}, "r²SCAN+rVV10_structure_of_the_wurtzite_phase": {"cell_A": [[9.866, 0.0, 0.0], [0.0, 11.392, 0.0], [0.0, 0.0, 10.109]], "fractional_positions": {"Zn": "0.9984 0.9979 0.0038; 0.1727 0.2394 0.0048; 0.9986 0.1621 0.2495; 0.9984 0.9967 0.4993; 0.1620 0.2539 0.5016; 0.0033 0.1636 0.7564; 0.1942 0.4095 0.7674; 0.1702 0.9215 0.2586; 0.1689 0.9266 0.7495; 0.3358 0.1668 0.2604; 0.5000 0.4175 0.2510; 0.4975 0.2515 0.5043; 0.3421 0.5031 0.0110; 0.4913 0.7502 0.0030; 0.5004 0.9173 0.2514; 0.4961 0.7507 0.5022; 0.4976 0.9175 0.7546; 0.8322 0.2536 0.0010; 0.6620 0.1663 0.2505; 0.6614 0.9976 0.5068; 0.8288 0.2369 0.4954; 0.6679 0.1680 0.7543; 0.6725 0.4964 0.0042; 0.8242 0.9221 0.2556; 0.6510 0.5059 0.4897; 0.8276 0.7507 0.5176; 0.6578 0.6753 0.7581; 0.8354 0.9158 0.7497", "Mg": "0.1687 0.4050 0.2498; 0.0077 0.4934 0.9791; 0.1574 0.7477 0.9337; 0.1576 0.7504 0.5297; 0.3311 0.9983 0.0045; 0.4992 0.2506 0.0019; 0.3326 0.9986 0.5024; 0.3364 0.1676 0.7496; 0.5044 0.4182 0.7551; 0.3384 0.6705 0.2626; 0.3220 0.4965 0.5002; 0.3381 0.6619 0.7467; 0.6666 0.0011 0.9976; 0.8340 0.4080 0.2673; 0.8283 0.7520 0.9836; 0.6589 0.6686 0.2465", "Ce": "0.0028 0.6672 0.2340; 0.8672 0.4429 0.6940", "O": "0.9977 0.9940 0.2014; 0.1676 0.2391 0.1993; 0.9982 0.1632 0.4463; 0.1690 0.4099 0.4401; 0.9986 0.0019 0.6955; 0.1668 0.2498 0.7012; 0.9986 0.1668 0.9514; 0.1830 0.4073 0.9650; 0.9970 0.4777 0.1866; 0.1844 0.7591 0.1983; 0.9943 0.6883 0.4425; 0.1668 0.9141 0.4552; 0.0355 0.5103 0.7688; 0.1785 0.7584 0.7237; 0.9986 0.6662 0.0044; 0.1647 0.9209 0.9475; 0.3346 0.0025 0.2002; 0.4976 0.2522 0.1966; 0.3325 0.1650 0.4557; 0.4926 0.4163 0.4469; 0.3372 0.0045 0.6958; 0.5033 0.2535 0.7016; 0.3390 0.1625 0.9441; 0.5048 0.4166 0.9495; 0.3317 0.5048 0.2074; 0.4967 0.7515 0.1991; 0.3243 0.6675 0.4588; 0.4976 0.9161 0.4472; 0.3428 0.4972 0.6944; 0.4967 0.7536 0.6966; 0.3329 0.6625 0.9423; 0.4987 0.9167 0.9505; 0.6624 0.0028 0.1926; 0.8309 0.2472 0.1993; 0.6593 0.1631 0.4470; 0.8176 0.4103 0.4646; 0.6656 0.0022 0.7025; 0.8378 0.2466 0.6944; 0.6665 0.1686 0.9494; 0.8321 0.4158 0.9280; 0.6741 0.4992 0.2033; 0.8135 0.7602 0.1863; 0.6638 0.6702 0.4415; 0.8276 0.9173 0.4504; 0.6587 0.5105 0.6915; 0.8238 0.7497 0.7090; 0.6605 0.6638 0.9537; 0.8322 0.9195 0.9460"}}, "run_times": ["one phase's search with PET-MAD, and its r²SCAN+rVV10 relaxations in our DFT code, 6 runs (94 atoms): 613 to 1,496 s each on 8 vCPUs (AMD EPYC, AMD EPYC 9755, Intel Xeon).", "one route's r²SCAN+rVV10 relaxations and elastic bands in our DFT code, with starts and steps from PET-MAD (94 atoms): 991 s on 8 vCPUs (AMD EPYC 9755).", "r²SCAN+rVV10 single points in our DFT code, with a search for lower electronic states and Bader charges (94 atoms): 1,053 s on 8 vCPUs (AMD EPYC 9755).", "the phases, bands and saddle relaxed again in r²SCAN, in our DFT code, with steps from PET-MAD (94 atoms): 756 s on 8 vCPUs (AMD EPYC 9755).", "r²SCAN single points in our DFT code, with a search for lower electronic states (94 atoms): 457 s on 8 vCPUs (AMD EPYC 9755).", "the phases, bands and saddle relaxed again in PBEsol, in our DFT code, with steps from PET-MAD (94 atoms): 723 s on 8 vCPUs (AMD EPYC 9755).", "PBEsol single points in our DFT code, with a search for lower electronic states (94 atoms): 319 s on 8 vCPUs (AMD EPYC 9755).", "the phases, bands and saddle relaxed again in LDA, in our DFT code, with steps from PET-MAD (94 atoms): 553 s on 8 vCPUs (AMD EPYC 9755).", "LDA single points in our DFT code, with a search for lower electronic states (94 atoms): 245 s on 8 vCPUs (AMD EPYC 9755).", "HSE06 single points in our DFT code, with a search for lower electronic states (94 atoms): 59 s on one H100."]}